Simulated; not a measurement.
{"molecule": "MnCp(CO)2(PH3)", "what": "The cross section and rate for the ionisation of dicarbonyl(cyclopentadienyl)(phosphine)manganese by electrons, with its polarisability, in the gas", "formula": "C7H8MnO2P", "ligands": {"Cp": "cyclopentadienyl", "CO": "carbonyl", "PH3": "phosphine"}, "about": "Each species is calculated as one molecule in vacuum, in its lowest form found. Molecules are chosen to fill series, and some have never been made.", "series": ["The ions of MnCp(CO)2L (L neutral), in the gas"], "method": {"structure": "The lowest form found of the neutral, a singlet, from starts that the learned potential OrbMol-v2 proposed. It was relaxed in ωB97X-D3(BJ), in PySCF.", "cross_section": "The binary-encounter-Bethe (BEB) model of Kim and Rudd (Phys. Rev. A 50, 3954), a formula with no fitted constant, on the binding and kinetic energies of Hartree–Fock orbitals from PySCF 2.15.1. Those are in def2-TZVP. The level with the largest share (60%) of the orbital that ωB97X-D3(BJ)'s ion lacks is moved to ωB97M-V's vertical ionisation energy, as is any that lies above that, and the others keep Hartree–Fock's energies, which are often too deep. The rates depend strongly on those levels, so they're rougher than the peak. It's the total over all the ions that a collision gives, but leaves out excitation followed by autoionisation. Orbitals of like energies are listed together. Atoms beyond Ne have that basis uncontracted, and SBKJC core potentials, after Huo and Kim (Chem. Phys. Lett. 319, 576). Ionisation from those cores is left out.", "on_G₀W₀'s_levels": "The same sum, on ωB97X-D3(BJ)'s orbitals in that basis, with their binding energies from PySCF's G₀W₀ (density-fitted, by analytic continuation), and with no level moved. Each estimates a band of the photoelectron spectrum, without spin–orbit coupling, though beyond about 20 eV a real band often breaks up into satellites. Levels that DFT puts deeper than 40 eV only keep DFT's energies, and are marked so. A level's make-up is Löwdin's, in the free atoms' orbitals.", "dipole_and_polarisability": "ωB97M-V without its VV10 term, in PySCF, with all electrons in x2c-TZVPPall and diffuse functions. The polarisability is the electronic part alone, from the dipole in small static fields."}, "checks_against_measurements": ["On 1 measured peak cross section of a transition metal's compound, BEB on Hartree–Fock's levels is off by 0.30 Å² (2.0%), but that is too few to judge. BEB on G₀W₀'s levels is off by 9.7%.", "The rates, and the cross sections away from the peak, aren't checked.", "On 23 measured first photoelectron bands of transition metals' compounds (mostly closed shells), G₀W₀ is off by a mean of 0.25 eV (2.6%) and at most 0.7 eV, which passes the limit of 5% that was set beforehand. Their deeper levels aren't checked.", "On 16 measured polarisabilities (of hydrides, halides, three metallocenes and OsO4), ωB97M-V is off by a mean of 0.31 Å³ (3.6%), which passes the limit of 6% that was set beforehand, as do its trends. It had no case like this one, so this counts as unchecked."], "doubts": ["Some of these results are doubtful; see the notes after them."], "vertical_ionisation_energy_eV": {"ωB97M-V": 7.08, "PBE0-D3(BJ)": 7.11, "r²SCAN-D4": 7.28, "B2GP-PLYP-D3(BJ)": 7.95}, "Hartree–Fock_orbitals_[binding_eV,kinetic_eV,electrons]": [[8.8, 69.3, 2], [8.9, 53.4, 2], [9.9, 78.7, 2], [10.4, 106.4, 2, "moved to the ionisation energy"], [11.1, 128.0, 2], [12.2, 33.6, 2], [14.2, 36.1, 4], [14.4, 36.6, 2], [15.1, 25.8, 4], [15.1, 34.5, 2], [15.4, 28.5, 2], [16.0, 54.5, 2], [16.8, 51.8, 6], [17.0, 51.6, 2], [18.0, 47.6, 2], [19.4, 28.2, 2], [20.2, 36.3, 4], [21.2, 69.7, 2], [21.6, 62.8, 2], [24.2, 11.5, 2], [26.3, 41.3, 4], [32.0, 38.6, 2], [40.2, 76.9, 4], [66.7, 93.1, 6], [104.4, 50.9, 2], [306.6, 436.0, 14], [561.3, 794.4, 4]], "BEB_cross_section_Å²": {"8 eV": 0.108, "10 eV": 0.608, "12 eV": 1.47, "15 eV": 3.02, "20 eV": 7.19, "30 eV": 14.4, "50 eV": 21.0, "70 eV": 22.9, "100 eV": 23.0, "200 eV": 19.1, "500 eV": 11.7, "1000 eV": 7.21}, "its_peak": {"eV": 84, "Å²": 23.2}, "BEB_rate_coefficient_for_Maxwellian_electrons_m³_per_s": {"kT = 2 eV": {"value": 8.2e-16, "with_the_methods'_highest_and_lowest_ionisation_energies": [6.7e-16, 8.2e-16]}, "kT = 3 eV": {"value": 5.1e-15, "with_the_methods'_highest_and_lowest_ionisation_energies": [4.5e-15, 5.1e-15]}, "kT = 5 eV": {"value": 2.9e-14, "with_the_methods'_highest_and_lowest_ionisation_energies": [2.7e-14, 2.9e-14]}, "kT = 10 eV": {"value": 1.5e-13, "with_the_methods'_highest_and_lowest_ionisation_energies": [1.4e-13, 1.5e-13]}}, "on_G₀W₀'s_levels": {"G₀W₀_levels_[binding_eV,kinetic_eV,electrons,make-up]": [[7.2, 107.5, 2, "64% Mn 3d"], [7.4, 106.0, 2, "61% Mn 3d, 21% C 2p"], [7.7, 125.0, 2, "75% Mn 3d"], [9.5, 52.0, 4, "74% C 2p, 20% Mn 3d"], [11.2, 36.4, 2, "54% P 3p"], [12.8, 39.0, 2, "62% C 2p"], [13.3, 37.5, 4, "74% C 2p"], [13.5, 48.2, 2, "37% C 2p"], [14.1, 26.2, 2, "38% H 1s, 27% P 3p"], [14.1, 30.4, 4, "40% C 2p, 31% H 1s"], [14.1, 50.4, 2, "34% C 2p, 33% O 2p"], [14.7, 52.2, 4, "57% O 2p, 32% C 2p"], [14.8, 47.8, 4, "50% O 2p, 33% C 2p"], [15.3, 48.9, 2, "36% O 2p, 33% C 2p"], [17.8, 28.6, 2, "53% C 2p, 28% H 1s"], [17.8, 69.2, 2, "50% O 2p, 20% C 2s"], [18.2, 38.8, 2, "46% C 2p, 25% C 2s"], [18.2, 43.7, 2, "37% C 2p, 24% C 2s"], [18.2, 52.4, 2, "27% C 2s, 25% C 2p"], [21.5, 11.4, 2, "56% P 3s, 35% H 1s"], [22.8, 42.4, 4, "55% C 2s, 30% C 2p"], [27.2, 39.4, 2, "62% C 2s, 25% C 2p"], [33.5, 78.0, 4, "57% O 2s"], [57.5, 92.8, 6, "98% Mn 3p", "DFT's"], [90.1, 50.7, 2, "94% Mn 3s", "DFT's"], [280.7, 435.4, 14, "99% C 1s", "DFT's"], [524.2, 793.7, 4, "100% O 1s", "DFT's"]], "BEB_cross_section_Å²": {"8 eV": 0.184, "10 eV": 0.935, "12 eV": 2.04, "15 eV": 4.32, "20 eV": 9.82, "30 eV": 18.1, "50 eV": 25.3, "70 eV": 27.1, "100 eV": 26.9, "200 eV": 22.1, "500 eV": 13.4, "1000 eV": 8.22}, "its_peak": {"eV": 80, "Å²": 27.3}, "BEB_rate_coefficient_for_Maxwellian_electrons_m³_per_s": {"kT = 2 eV": 1.2e-15, "kT = 3 eV": 7.1e-15, "kT = 5 eV": 3.9e-14, "kT = 10 eV": 1.9e-13}, "agreement": "Its first level, at 7.21 eV, is 2% above ωB97M-V's vertical ionisation energy. Its peak is 18% above that on Hartree–Fock's levels, and its rate at kT = 3 eV is 40% above theirs."}, "in_ωB97M-V": {"dipole_moment_D": 3.04, "mean_polarisability_Å³": 19.7}, "atoms_in_ωB97X-D3(BJ)_Å": "Mn 0.000 0.000 0.000; C -0.398 -1.924 0.843; C -0.919 -0.913 1.697; C -1.892 -0.177 0.946; C -1.960 -0.734 -0.356; C -1.030 -1.820 -0.427; H 0.358 -2.660 1.118; H -0.643 -0.741 2.736; H -2.478 0.665 1.311; H -2.608 -0.393 -1.163; H -0.851 -2.460 -1.290; C 0.270 1.615 0.708; O 0.406 2.651 1.193; C 0.143 0.597 -1.675; O 0.194 0.959 -2.768; P 2.122 -0.470 0.089; H 2.621 -1.596 -0.609; H 3.088 0.458 -0.359; H 2.724 -0.765 1.335", "notes_on_the_results": {"doubts": ["The double hybrid lies 0.68 eV outside the other functionals' range for the vertical ionisation energy. Either side may be wrong, as where one determinant describes a species badly."]}, "run_times": ["ωB97X-D3(BJ) relaxations of a neutral species, with its vibrations, and its single points in four functionals and with spin–orbit coupling, and its ions at that structure, its Hartree–Fock orbitals and its dipole in small fields, in PySCF (19 atoms): 1,284 s on 16 vCPUs (AMD EPYC).", "ωB97X-D3(BJ) single points of a neutral and its cation, with the neutral's Hartree–Fock orbitals and G0W0 levels, in PySCF (19 atoms): 397 s on 16 vCPUs (AMD EPYC)."]}